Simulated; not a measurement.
{"formula": "MgNb2O6", "space_group": "Pbcn", "property": "relaxed structure and ground state", "method": {"name": "HSEsol", "program": "dft", "in_general": "The crystal is relaxed with density functional theory in a plane-wave PAW code, using HSEsol, a hybrid of PBEsol with a quarter of exact exchange at short range, with spin. DFT starts from a learned potential's guess (PET-MAD or PET-OMat) where that lies near the starting structure, and from the starting structure too where the guess goes far. A few collinear magnetic orders are tried wherever a moment survives, and the relaxation keeps the starting symmetry unless such an order lowers it. All this is at 0 K, for perfectly ordered crystals, without zero-point energy, spin–orbit coupling, a Hubbard U or long-range dispersion forces. Here r²SCAN relaxes each crystal first and searches its magnetic orders. HSEsol then relaxes it again on a coarser k-mesh, and its energy is corrected to the usual mesh by the change that r²SCAN shows between the two. In HSE06, where we tested it, that leaves an error of about 2 meV per atom in an insulator, and up to 20 in a metal. Where both functionals give a crystal no moments and a gap of over 0.15 eV, and r²SCAN shows that the coarser mesh displaces its structure, that is corrected in the same way.", "caveats": ["HSEsol keeps HSE06's screening length, which HSE06's authors chose partly by its agreement with 13 solids' measured band gaps, and this crystal may have been among them."]}, "values": {"volume_Å3_per_atom": 11.05, "density_g_per_cm3": 5.11, "formation_energy_eV_per_atom": -2.904, "band_gap_eV": 5.3, "least_direct_gap_eV": 5.3, "magnetic_order": "none"}, "structure": {"cell": {"a": 14.116, "b": 5.653, "c": 4.985}, "sites": [["Mg", "4c", 0, 0.166, 0.25], ["Nb", "8d", 0.16, 0.3169, 0.7469], ["O", "8d", 0.0796, 0.1156, 0.5909], ["O", "8d", 0.0963, 0.3954, 0.0705], ["O", "8d", 0.244, 0.3758, 0.4191]], "relaxed_in": "HSEsol", "starting_structure": "a measured one from the Crystallography Open Database", "before_relaxation": {"space_group": "Pbcn", "cell": {"a": 14.188, "b": 5.7, "c": 5.033}, "sites": [["Mg", "4c", 0, 0.1688, 0.25], ["Nb", "8d", 0.1599, 0.3181, 0.7462], ["O", "8d", 0.0796, 0.1163, 0.5923], ["O", "8d", 0.0955, 0.3944, 0.0679], ["O", "8d", 0.244, 0.3778, 0.4167]]}}, "measured": ["Measured at an unlisted temperature: a = 14.188 Å, b = 5.700 Å and c = 5.033 Å (Pagola et al., Journal of Solid State Chemistry, 1997; COD 9012222). The relaxed volume is 2.3% smaller. In the measured cell, the relaxed fractional coordinates put every atom within 0.02 Å of its measured place."], "notes_on_the_results": {"notes": ["Relaxed MgNb₂O₆: space group Pbcn, 36 atoms in the primitive cell, 11.05 Å³ per atom, 5.11 g/cm³", "Neighbours: Mg has 6 O (2 at 2.06, 2 at 2.08 and 2 at 2.10 Å) [MgO₆ octahedron, angles 82 to 103°]. Nb has 6 O at 1.79 to 2.27 Å [NbO₆ octahedron, uneven bonds, angles 75 to 106°]. O1 has 1 Nb at 1.79 Å and 2 Mg at 2.06 and 2.10 Å. O2 has 2 Nb at 1.90 and 2.06 Å and 1 Mg at 2.08 Å. O3 has 3 Nb (1 at 1.94, 1 at 2.05 and 1 at 2.27 Å). The shortest Mg–Mg distance is 3.12 Å, Nb–Nb 3.24 Å and Mg–Nb 3.46 Å.", "Formation energy: −2.904 eV per atom, from hcp Mg (space group P6_3/mmc), bcc Nb (space group Im-3m) and O₂ molecules.", "Magnetism: no moments.", "r²SCAN had relaxed the crystal to 11.35 Å³ per atom.", "Band gap (HSEsol): 5.30 eV, direct, at Γ. On this structure r²SCAN's gap is 4.25 eV, and direct."]}, "run_times": {"this_calculation": ["The learned potential PET-MAD, first guess at the structure, which DFT may not use (36 atoms): 94 s on 4 vCPUs (AMD EPYC).", "r²SCAN single point, 2 runs (36 atoms): 11 s (8 k-points) and 27 s (24 k-points, spin-polarised) on 4 vCPUs (AMD EPYC).", "r²SCAN single point, 2 runs (36 atoms, 100 k-points): 10 to 11 s each on 16 vCPUs.", "r²SCAN relaxation (36 atoms, 24 k-points, 6 steps): 10 s on 16 vCPUs (AMD EPYC).", "HSEsol relaxation (36 atoms, 8 k-points, 7 steps): 4.5 min on 16 vCPUs (Intel Xeon).", "r²SCAN single point with band energies, 2 runs (36 atoms, 24 k-points): 29 s (bands at 15 k-points) and 46 s (bands at 76 k-points) on 16 vCPUs (Intel Xeon).", "HSEsol single point with band energies (36 atoms, 18 k-points, bands at 3 k-points): 6.7 min on 16 vCPUs (Intel Xeon).", "Together these used 3.6 vCPU-hours."]}}